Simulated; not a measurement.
{"formula": "Ni2B", "space_group": "I4/mcm", "property": "dilute substitutional solute", "of": {"solute": "P"}, "method": {"name": "r²SCAN supercell, relaxed in a fixed cell and corrected for its strain", "program": "dft", "known_error": "In pure non-magnetic metals, plain r²SCAN missed 22 measured heats of solution by 0.13 eV on average and up to 0.5, 32 changes of volume by 0.6 Å³ and up to 3.8, with transition metals' the worst, and 18 bindings with a vacancy by 0.07 eV and up to 0.2, and all three heats at saturation were 0.3 to 0.7 eV too high; no compound was checked."}, "notes": ["One atom of P took the place of one of B or Ni in a supercell of 96 atoms that repeats every 9.9 Å, and the atoms were relaxed in the fixed cell. Each of two unlike sites was calculated."], "caution": "Some of these results are doubtful; see the notes after them.", "values": {"replaces": "B", "heat_of_solution_from_its_element_eV": -0.64, "chemical_potential_of_the_replaced_atom_for_that_heat_from_its_element_eV": -0.66, "heat_of_solution_at_saturation_eV": 0.84, "change_of_volume_Å3_per_solute_atom": 6.6}, "structure": {"cell": {"a": 4.927, "c": 4.215}, "sites": [["Ni", "8h", 0.169, 0.669, 0], ["B", "4a", 0, 0, 0.25]], "relaxed_in": "r²SCAN", "starting_structure": "a measured one from the Crystallography Open Database"}, "ground_state": {"method": "r²SCAN", "program": "dft", "energy_above_hull_meV_per_atom": 0, "magnetic_order": "none"}, "notes_on_the_results": {"notes": ["Its heat of solution on B is −0.64 eV, counted from black P (space group Cmce; measured enthalpies usually start from red P or else from white P, which lies higher), so dissolving it gives off heat. That is for the growth of the host that favours the solute most, with a chemical potential, counted from the element at 0 K, of −0.66 eV for B, in equilibrium with solid Ni₃B from the Materials Project. The heat would be 0.81 eV on Ni, in the growth that favours each. So those differences needn't be site preferences. The P prefers the site of B to that of Ni by 1.66 eV where the host is grown poorest in B, and the site of B to that of Ni by 1.04 eV where it is poorest in Ni. At saturation the heat on B is 0.84 eV, with chemical potentials, counted from the elements at 0 K, of −1.08 eV for P and −0.25 eV for B, in equilibrium with solid Ni₆BP₂ (structure by analogy). That heat depends on how stable solid Ni₆BP₂ really is, for which only a predicted structure was used. The higher the heat at saturation, the less dissolves.", "With the P on B, relaxing moves the nearest atoms: 2 B by 0.12 Å outwards; 8 Ni by 0.07 Å outwards. The P stays on the site, and as nearest neighbours has 8 Ni at 2.18 Å and 2 B at 2.23 Å. By the cell's stress and the host's bulk modulus, each atom of P would swell the crystal by 6.6 Å³, or 77% of a mean atom's volume. For the fixed cell's strain, 0.03 eV has been taken off its energy there. For a large misfit, larger cells changed the heats by up to 0.2 eV in our three tests, and may change them by more. This state has no moments, and no run started with one on the solute.", "On Ni the P would change the volume by +2.1 Å³, and has 5 Ni at 2.15 to 2.54 Å and 4 B at 2.30 Å.", "No site between the atoms was calculated. Each cell was relaxed again after the P had been pushed 0.3 Å off its place, so that no symmetry could hold it. That gained no more than 0.02 eV. A lower form may still have been missed. Zero-point motion and the entropy of vibrations are left out.", "The remaining notes are on the crystal's structure and ground state.", "Learned potentials relaxed some other structures of this formula and put them higher, and DFT didn't calculate them, so one may still be lower."]}, "run_times": {"this_property": ["Choice of a supercell: 6 s on 16 vCPUs (Intel Xeon).", "r²SCAN single point, 7 runs: from 26 s (6 atoms, 3,200 k-points) to 5.9 min (96 atoms, 200 k-points) on 16 vCPUs (AMD EPYC), summing to 16 min.", "r²SCAN relaxation in a fixed cell, 6 runs (96 atoms, 3×3×3 k-mesh): from 68 s to 4.4 min (both of those: 4 steps) on 16 vCPUs (AMD EPYC), summing to 15 min.", "Together these used 8.3 vCPU-hours.", "Its runs, timed or not, include those on the perfect crystal, but not any shared ones behind its elements' energies and its competing phases."]}}